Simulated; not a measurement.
{"material": "amorphous Si₇₄B₂₆ oxynitride with 68% N", "family": "silicate glasses and oxynitrides", "design": {"base": "Si", "second": "B", "second_percent": 26, "third": null, "third_percent": 0, "fourth": null, "fourth_percent": 0, "nitrogen": 68}, "nominal_atomic_percent": {"B": 10.85, "N": 39.61, "O": 18.64, "Si": 30.89}, "method": "One cell of this glass, which learned potentials quenched from the melt and DFT then relaxed. One cell's values scatter about the glass's. Springs kept the hot anions from pairing. So fast a quench leaves more disorder than a real glass has, and the composition may really crystallise or unmix. VASP then calculated the cells in r²SCAN+rVV10 at one k-point, without spin. A cell counts as relaxed if no force is over 0.15 eV/Å. A learned potential proposes how the ions follow a strain or a field, and directions in which it slides are pinned. That can leave one cell's modulus a fifth too high. The moduli are Voigt's averages, an upper bound. Neighbours are counted within 1.32 times the cation's usual distance to its three nearest anions, and their means are over the cations. The mean bond length averages each kind of bond's median. The formation energy is from the elements' crystals and molecules, whose runs had their own cutoff and k-meshes, with no correction. The electrons' responses are plain r²SCAN's. The spectrum is of independent electrons on a finer mesh, with the empty bands raised by HSE06's shift. Tauc's line is fitted where α is 30,000 to 200,000 per cm, and no gap is given where it ends well below the cells' lowest transitions. The index is at 633 nm, from ε∞ in a finite field, with that spectrum's dispersion.", "check_against_measurements": {"summary": "Against measurements on dense films and bulk glasses of oxides and oxynitrides, this method's mean error, and its root-mean-square error in a change, were: density 1% low and 5% (45 cases); Young's modulus 18% low and 21% (29 cases); index 1% high and 3% (34 cases); dielectric constant κ 3% low and 37% (76 cases); Tauc gap 13% low and 23% (31 cases, and 1 with no value). Over amorphous materials of all sorts, they were 1% high and 2% for 50 bond lengths, and 1% high and 13% for 53 coordination numbers. No formation energy or thermal conductivity was compared.", "properties": {"density": {"bar": "met", "least_change_taken_as_resolved": "12%"}, "Young's modulus": {"bar": "missed, with an error in a change of 21% (23% among films), against a bar of 11% and 64% for predicting no change", "least_change_taken_as_resolved": "26%"}, "refractive index": {"bar": "missed, with an error in a change of 4.1% among films, against a bar of 3.5% and 19% for predicting no change", "least_change_taken_as_resolved": "7%"}, "dielectric constant κ": {"bar": "missed, with an error in a change of 37% (45% among films), against a bar of 15% and 90% for predicting no change", "least_change_taken_as_resolved": "57%"}, "Tauc gap": {"bar": "missed, with an error in a change of 23%, against a bar of 9% and 39% for predicting no change", "least_change_taken_as_resolved": "26%"}, "mean bond length": {"bar": "missed, with an error in a change of 2.7% among films, against a bar of 2% and 22% for predicting no change", "least_change_taken_as_resolved": "4%"}, "mean coordination number": {"bar": "missed, with an error in a change of 13% (15% among films), against a bar of 10% and 69% for predicting no change", "least_change_taken_as_resolved": "17%"}}}, "caution": "Some of these results are doubtful; see the notes after them.", "atoms_in_the_cell": {"B": 10, "N": 38, "O": 18, "Si": 30}, "density_g_per_cm3": 2.604, "youngs_modulus_gpa": 159.264, "mean_coordination": 3.675, "mean_bond_length_angstrom": 1.652, "formation_energy_ev_per_atom": -1.545, "bulk_modulus_gpa": 97.766, "shear_modulus_gpa": 64.821, "failures": [], "structure_from_the_learned_potential": {"cubic_cell_side_angstrom": 10.434, "positions_angstrom": {"B": [[10.061, 9.082, 1.15], [6.984, 4.673, 9.401], [4.552, 0.303, 1.883], [8.738, 0.81, 1.088], [9.092, 4.791, 7.021], [4.391, 2.402, 2.973], [8.458, 6.668, 8.632], [4.91, 6.73, 2.728], [4.69, 4.207, 6.471], [3.396, 8.812, 2.774]], "N": [[4.677, 6.371, 4.145], [9.432, 6.62, 4.571], [4.299, 3.667, 7.76], [6.489, 2.053, 7.317], [6.483, 3.414, 9.689], [10.154, 1.109, 6.547], [0.903, 2.768, 9.358], [0.1, 9.771, 8.53], [5.108, 10.135, 0.66], [6.89, 7.353, 5.721], [8.531, 4.166, 5.856], [5.253, 1.381, 2.511], [1.832, 4.959, 7.801], [9.516, 8.736, 2.503], [0.411, 6.343, 2.1], [1.105, 1.09, 1.409], [1.739, 2.354, 6.729], [7.12, 3.317, 1.949], [8.181, 10.371, 8.182], [2.187, 5.131, 3.583], [7.079, 2.216, 4.549], [7.673, 5.72, 9.33], [3.489, 4.258, 5.658], [4.818, 3.749, 3.246], [0.639, 8.403, 0.363], [9.203, 10.02, 0.471], [2.522, 8.153, 3.755], [2.523, 7.133, 5.944], [4.492, 8.008, 2.229], [5.992, 4.553, 6.075], [9.059, 2.107, 0.425], [3.303, 10.219, 2.499], [9.79, 3.904, 7.896], [7.913, 0.627, 2.234], [2.989, 2.339, 3.34], [3.069, 9.242, 9.405], [7.209, 5.322, 3.77], [8.985, 6.268, 7.307]], "O": [[0.349, 5.637, 10.004], [7.113, 8.436, 1.369], [4.55, 8.989, 5.363], [9.904, 4.21, 3.472], [2.163, 10.012, 6.086], [5.223, 7.642, 10.11], [3.806, 6.76, 8.249], [6.748, 10.1, 6.045], [1.369, 7.536, 8.366], [0.911, 3.771, 1.391], [5.503, 10.039, 8.344], [2.673, 6.746, 0.243], [5.566, 5.876, 1.859], [8.6, 7.906, 9.186], [1.098, 0.834, 4.166], [9.3, 8.834, 6.144], [6.867, 9.121, 3.771], [4.394, 1.582, 9.34]], "Si": [[9.553, 10.108, 7.155], [9.018, 9.467, 9.336], [5.55, 8.528, 0.983], [2.018, 1.008, 2.789], [8.646, 7.338, 5.988], [4.426, 10.38, 9.533], [0.249, 2.381, 7.69], [7.839, 9.355, 2.509], [5.363, 2.619, 8.509], [6.173, 4.556, 2.656], [1.286, 0.97, 5.763], [8.763, 4.935, 4.366], [0.506, 2.359, 0.568], [6.15, 5.919, 5.023], [10.06, 7.328, 3.192], [2.925, 6.523, 4.374], [6.693, 0.341, 7.49], [3.685, 7.566, 9.64], [6.172, 8.863, 5.225], [7.646, 2.985, 0.442], [2.709, 3.681, 7.069], [0.629, 4.463, 8.929], [1.358, 8.935, 9.239], [2.919, 8.748, 5.379], [7.054, 3.117, 5.905], [6.892, 1.824, 3.0], [3.294, 3.895, 4.006], [0.778, 4.747, 2.658], [2.355, 6.556, 7.523], [1.052, 6.76, 0.541]]}}, "structure_relaxed_by_dft": {"cubic_cell_side_angstrom": 10.414, "positions_angstrom": {"B": [[10.061, 9.085, 1.164], [6.96, 4.668, 9.377], [4.558, 0.306, 1.889], [8.755, 0.828, 1.095], [9.057, 4.779, 7.026], [4.389, 2.376, 2.993], [8.446, 6.65, 8.641], [4.896, 6.716, 2.709], [4.678, 4.193, 6.459], [3.385, 8.802, 2.745]], "N": [[4.664, 6.351, 4.126], [9.414, 6.6, 4.577], [4.277, 3.671, 7.756], [6.447, 2.05, 7.297], [6.472, 3.4, 9.662], [10.12, 1.111, 6.516], [0.919, 2.755, 9.329], [0.109, 9.776, 8.512], [5.12, 10.123, 0.663], [6.872, 7.341, 5.705], [8.518, 4.163, 5.85], [5.259, 1.355, 2.551], [1.803, 4.951, 7.771], [9.523, 8.744, 2.526], [0.4, 6.333, 2.088], [1.076, 1.075, 1.41], [1.731, 2.341, 6.713], [7.089, 3.299, 1.932], [8.166, 10.373, 8.181], [2.172, 5.12, 3.568], [7.088, 2.219, 4.545], [7.668, 5.714, 9.374], [3.479, 4.235, 5.64], [4.796, 3.738, 3.224], [0.645, 8.394, 0.364], [9.191, 10.006, 0.481], [2.517, 8.146, 3.739], [2.503, 7.12, 5.924], [4.482, 7.994, 2.212], [5.976, 4.543, 6.066], [9.074, 2.122, 0.427], [3.293, 10.205, 2.475], [9.742, 3.882, 7.903], [7.92, 0.638, 2.232], [2.977, 2.316, 3.344], [3.075, 9.216, 9.388], [7.193, 5.312, 3.751], [8.953, 6.247, 7.312]], "O": [[0.331, 5.627, 9.981], [7.119, 8.413, 1.37], [4.54, 8.985, 5.347], [9.871, 4.199, 3.445], [2.169, 9.997, 6.081], [5.23, 7.624, 10.078], [3.794, 6.737, 8.219], [6.747, 10.079, 6.04], [1.361, 7.529, 8.349], [0.929, 3.758, 1.377], [5.498, 10.01, 8.337], [2.673, 6.71, 0.237], [5.55, 5.858, 1.841], [8.597, 7.9, 9.173], [1.08, 0.799, 4.151], [9.282, 8.816, 6.139], [6.848, 9.119, 3.754], [4.362, 1.576, 9.319]], "Si": [[9.526, 10.096, 7.143], [9.009, 9.458, 9.328], [5.558, 8.507, 0.977], [2.007, 0.992, 2.778], [8.626, 7.32, 5.989], [4.423, 10.356, 9.523], [0.234, 2.369, 7.67], [7.845, 9.345, 2.506], [5.341, 2.625, 8.511], [6.158, 4.541, 2.639], [1.277, 0.965, 5.745], [8.742, 4.924, 4.354], [0.503, 2.349, 0.553], [6.133, 5.907, 5.008], [10.051, 7.321, 3.202], [2.912, 6.512, 4.355], [6.677, 0.347, 7.481], [3.689, 7.537, 9.617], [6.164, 8.851, 5.211], [7.654, 2.996, 0.433], [2.697, 3.673, 7.054], [0.615, 4.449, 8.912], [1.358, 8.929, 9.223], [2.91, 8.732, 5.359], [7.044, 3.111, 5.903], [6.9, 1.823, 2.995], [3.279, 3.882, 3.987], [0.769, 4.738, 2.637], [2.335, 6.545, 7.501], [1.049, 6.75, 0.535]]}}, "notes_on_the_results": {"known_limit": "Over the 6 cells of amorphous Si₇₄B₂₆ oxynitride with 68% N, 6 of the 64 B atoms have only two neighbours. The learned potential's fast quench often leaves such atoms, so boron's coordination here, and the properties that depend on it, needn't be a real glass's."}, "run_times": ["melt and quench on the learned potential PET-MAD-S 1.6 (with VASP's single points, to correct its pressure), 6 runs (96 to 103 atoms): 6,808 to 9,108 s each on 4 vCPUs (AMD EPYC).", "r²SCAN+rVV10 relaxation in VASP, 6 runs (96 to 103 atoms): 149 to 1,116 s each on 16 vCPUs (AMD EPYC, Intel Xeon).", "r²SCAN response to a field in VASP, 4 runs (96 to 103 atoms): 939 to 1,184 s each on 16 vCPUs (AMD EPYC).", "r²SCAN+rVV10 force constants in VASP, 4 runs (96 to 103 atoms): 453 to 529 s each on 16 vCPUs (AMD EPYC, Intel Xeon).", "r²SCAN+rVV10 elastic constants in VASP, 6 runs (96 to 103 atoms): 431 to 1,840 s each on 16 vCPUs (AMD EPYC, Intel Xeon).", "HSE06 levels in VASP, 4 runs (96 to 103 atoms): 59 to 147 s each on 16 vCPUs (AMD EPYC, Intel Xeon).", "r²SCAN optical spectrum in VASP, 4 runs (96 to 103 atoms): 462 to 600 s each on 16 vCPUs (AMD EPYC)."]}